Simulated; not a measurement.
{"formula": "C14H16N4O4Sn", "space_group": "P-1", "property": "Bader charges", "method": {"name": "r²SCAN+rVV10, with Bader's analysis of the density", "program": "our DFT code", "known_error": "In our tests on over 100 crystals, our DFT code's and VASP's mean charges of an element differed by 0.01 e in the median, and by about 0.3 e at most, in perchlorates, where our DFT code's match a calculation with all the electrons."}, "notes": ["Sites are numbered by element in the order of the structure's list, and are given only where an element's atoms differ by 0.05 e or more.", "A Bader charge is not an oxidation state: in a salt it's usually smaller, and in an alloy it also counts how the atoms share the space.", "Our own script averages the atoms' charges, and gives any maximum of the density on a bond between two like atoms of a non-metal or metalloid to those atoms.", "The values leave out spin–orbit coupling.", "The remaining notes are on the crystal's structure and ground state.", "In a crystal of molecules, the gap in r²SCAN+rVV10 was typically 35 to 45% narrower than by G₀W₀ in our tests."], "structure": {"cell": {"a": 9.418, "b": 8.897, "c": 10.444, "alpha": 63.29, "beta": 79.05, "gamma": 76.54}, "sites": [["N", "2i", 0.0475, 0.3617, 0.2542], ["N", "2i", 0.1031, 0.4724, 0.2671], ["N", "2i", 0.3232, 0.9345, 0.2866], ["N", "2i", 0.3215, 0.8832, 0.1891], ["H", "2i", -0.0051, 0.1539, 0.9427], ["H", "2i", 0.0838, 0.7907, 0.8393], ["H", "2i", 0.0805, 0.0896, 0.7423], ["H", "2i", 0.0931, 0.0299, 0.5982], ["H", "2i", 0.1792, 0.2011, 0.5743], ["H", "2i", 0.2313, 0.2292, 0.8002], ["H", "2i", 0.2884, 0.3846, 0.5455], ["H", "2i", 0.3, 0.429, 0.0851], ["H", "2i", 0.281, 0.803, 0.9601], ["H", "2i", 0.3294, 0.5217, 0.6109], ["H", "2i", 0.3015, 0.6674, 0.7916], ["H", "2i", 0.3269, 0.0905, 0.4449], ["H", "2i", 0.3848, 0.3629, 0.8739], ["H", "2i", 0.3919, 0.549, 0.4305], ["H", "2i", 0.4501, 0.9944, 0.9206], ["H", "2i", 0.502, 0.2799, 0.4094], ["Sn", "2i", 0.1109, 0.693, 0.4455], ["C", "2i", 0.0172, 0.2433, 0.0956], ["C", "2i", 0.0854, 0.1361, 0.626], ["C", "2i", 0.0635, 0.211, 0.9748], ["C", "2i", 0.1023, 0.3235, 0.1326], ["C", "2i", 0.195, 0.2552, 0.8941], ["C", "2i", 0.2343, 0.369, 0.0531], ["C", "2i", 0.2802, 0.3324, 0.9344], ["C", "2i", 0.3038, 0.5136, 0.517], ["C", "2i", 0.3655, 0.8261, 0.87], ["C", "2i", 0.3785, 0.7484, 0.7773], ["C", "2i", 0.4129, 0.1162, 0.3571], ["C", "2i", 0.428, 0.039, 0.2645], ["C", "2i", 0.4612, 0.934, 0.849], ["C", "2i", 0.4889, 0.7778, 0.6643], ["O", "2i", 0.0376, 0.5052, 0.3754], ["O", "2i", 0.0624, 0.7087, 0.6614], ["O", "2i", 0.2294, 0.9018, 0.4026], ["O", "2i", 0.2223, 0.7925, 0.2166]], "relaxed_in": "r²SCAN+rVV10", "starting_structure": "a measured one from the Crystallography Open Database"}, "values": {"mean_charges_e": {"N": 0.03, "H": 0.06, "Sn": 2.1, "C": -0.03, "O": -0.69}, "charges_of_unlike_sites_e": {"N1": -0.13, "N2": 0.21, "N3": -0.17, "N4": 0.22, "H1": 0.07, "H2": 0.1, "H3": 0.03, "H4": 0.08, "H5": 0.01, "H6": 0.06, "H7": 0.02, "H8": 0.1, "H9": 0.08, "H10": 0.03, "H11": 0.06, "H12": 0.1, "H13": 0.06, "H14": 0.03, "H15": 0.1, "H16": 0.05, "C1": 0.01, "C2": -0.43, "C3": -0.02, "C4": 0.27, "C5": -0.03, "C6": 0.01, "C7": -0.02, "C8": -0.42, "C9": -0.03, "C10": -0.04, "C11": 0.0, "C12": 0.27, "C13": 0.0, "C14": -0.02, "O1": -0.74, "O2": -0.67, "O3": -0.69, "O4": -0.68}, "mean_basin_volumes_Å3": {"N": 10.5, "H": 6.4, "Sn": 12.3, "C": 11.1, "O": 14.2}}, "ground_state": {"method": "r²SCAN+rVV10", "program": "our DFT code", "energy_above_hull_meV_per_atom": 402, "magnetic_order": "none"}, "notes_on_the_results": {"notes": ["The basins leave out 2% of the cell, where the density is under 0.001 electrons per bohr³.", "The remaining notes are on the crystal's structure and ground state.", "Its volume ends 9% smaller than in the measured structure from which it began. The calculation leaves out thermal and zero-point expansion."]}, "run_times": {"this_property": ["Our DFT code, r²SCAN+rVV10 single point with Bader charges (78 atoms, 64 k-points): 3.1 min on 16 vCPUs (Intel Xeon)."]}}